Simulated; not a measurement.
{"formula": "LiMgPO4", "space_group": "Pnma", "property": "relaxed structure and ground state", "method": {"name": "PBE+D3", "program": "dft", "in_general": "The crystal is relaxed with density functional theory in a plane-wave PAW code, using PBE+D3, with spin. That is PBE, a GGA functional, with the D3(BJ) correction for dispersion forces. DFT starts from a learned potential's guess (PET-MAD or PET-OMat) where that lies near the starting structure, and from the starting structure too where the guess goes far. A few collinear magnetic orders are tried wherever a moment survives, and the relaxation keeps the starting symmetry unless such an order lowers it. All this is at 0 K, for perfectly ordered crystals, without zero-point energy, spin–orbit coupling or a Hubbard U."}, "structure": {"cell": {"a": 10.127, "b": 5.895, "c": 4.685}, "sites": [["Li", "4a", 0, 0, 0], ["Mg", "4c", 0.2226, 0.25, 0.4807], ["P", "4c", 0.4065, 0.25, 0.915], ["O", "4c", 0.0492, 0.25, 0.7051], ["O", "4c", 0.4007, 0.25, 0.2423], ["O", "8d", 0.1655, 0.5419, 0.2762]], "relaxed_in": "PBE+D3", "starting_structure": "a measured one from the Crystallography Open Database", "before_relaxation": {"space_group": "Pnma", "cell": {"a": 10.147, "b": 5.909, "c": 4.692}, "sites": [["Li", "4a", 0, 0, 0], ["Mg", "4c", 0.2217, 0.25, 0.482], ["P", "4c", 0.4048, 0.25, 0.9169], ["O", "4c", 0.0463, 0.25, 0.6986], ["O", "4c", 0.3983, 0.25, 0.241], ["O", "8d", 0.1664, 0.5442, 0.2804]]}}, "values": {"volume_Å3_per_atom": 9.99, "density_g_per_cm3": 3.0, "formation_energy_eV_per_atom": -2.619, "band_gap_eV": 5.67, "least_direct_gap_eV": 5.67, "magnetic_order": "none"}, "measured": ["Measured at an unlisted temperature: a = 10.147 Å, b = 5.909 Å and c = 4.692 Å (Journal of Crystallographic and Spectroscopic Research 12, 99, 1982; COD 1530053). The relaxed volume is 0.6% smaller. In the measured cell, the relaxed fractional coordinates put every atom within 0.05 Å of its measured place."], "notes_on_the_results": {"notes": ["Relaxed LiMgPO₄: space group Pnma, 28 atoms in the primitive cell, 9.99 Å³ per atom, 3.00 g/cm³", "Neighbours: Li has 6 O (2 at 2.08, 2 at 2.13 and 2 at 2.15 Å) [LiO₆ octahedron, angles 73 to 107°]. Mg has 6 O (3 at 2.05, 1 at 2.12 and 2 at 2.17 Å) [MgO₆ octahedron, angles 69 to 114°]. P has 4 O (1 at 1.53, 1 at 1.55 and 2 at 1.57 Å). O1 has 1 P at 1.55 Å, 1 Mg at 2.05 Å and 2 Li at 2.08 Å. O2 has 1 P at 1.53 Å, 1 Mg at 2.12 Å and 2 Li at 2.15 Å. O3 has 1 P at 1.57 Å, 2 Mg at 2.05 and 2.17 Å and 1 Li at 2.13 Å. The shortest Li–Li distance is 2.95 Å, Li–Mg 3.17 Å and Mg–Mg 3.81 Å.", "Formation energy: −2.619 eV per atom, from bcc Li (space group Im-3m), hcp Mg (space group P6_3/mmc), black P (space group Cmce; measured enthalpies start from red P or else from white P, which lies higher) and O₂ molecules.", "Magnetism: no moments survive from a start with parallel spins.", "Band gap (PBE+D3): 5.67 eV, direct, at Γ."]}, "run_times": {"this_calculation": ["The learned potential PET-MAD, first guess at the structure, which DFT may not use (28 atoms): 13 s on 4 vCPUs (AMD EPYC).", "PBE+D3 single point, 2 runs (28 atoms): 40 s (144 k-points) and 49 s (36 k-points, spin-polarised) on 4 vCPUs (Intel Xeon).", "PBE+D3 relaxation (28 atoms, 36 k-points, 6 steps): 9 s on 4 vCPUs (AMD EPYC).", "PBE+D3 single point with band energies (28 atoms, 36 k-points, bands at 72 k-points): 7 s on 16 vCPUs (AMD EPYC).", "PBE+D3 single point with band energies (28 atoms, 36 k-points, bands at 4 k-points): 25 s on 4 vCPUs (Intel Xeon).", "s-dftd3, D3 dispersion energies at several volumes (28 atoms): 1 s on 4 vCPUs (AMD EPYC).", "Together these used 11 vCPU-minutes."]}}